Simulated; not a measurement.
{"formula": "HfTiSb", "space_group": "P4/nmm", "property": "orbital make-up of the electronic states", "method": {"name": "r²SCAN, with Löwdin's projections of the states", "program": "our DFT code", "known_error": "In our tests on 61 crystals, our DFT code and VASP agreed within 0.05 eV on a centre and 1 point on a share nine times in ten, but another choice of orbitals often changes a share by 10 to 60% of itself, and typically moves a centre by 0.1 eV, or by 0.3 for an early metal's d and 0.7 for a metal's p."}, "notes": ["Our DFT code projects the states on free atoms' orbitals, made orthogonal by Löwdin's method, and our own script averages over energy, so counts and shares are approximate.", "A shell's centre is the mean energy of the middle 80% of its filled states, over all its element's atoms, and its marks are the means around their 10% and 90% points. Its count includes its share of the bonds, so a formally empty shell has one too.", "Energies are from the Fermi level, and states are counted down to −17 eV. A shell may have gaps between its marks, so its centre is a mean and needn't be a level. Weight in a distant band can pull a mark far out, and the centre too.", "Densities of states are of both spins, and are converged to about 5%, except beside narrow peaks and in dips. Those at the Fermi level are averaged over about 0.1 eV, so beside a steep edge they take in its tail.", "The rest of the states lies in shells that aren't named, such as most elements' outer s, or in no orbital, as between the atoms. Most metals' empty p shells aren't projected on, so their neighbours' counts and shares take in part of that weight.", "These states are calculated without spin–orbit coupling, which would split Hf 5d and Sb 5p."], "structure": {"origin_choice": 2, "cell": {"a": 3.916, "c": 7.859}, "sites": [["Hf", "2c", 0.25, 0.25, 0.3703], ["Ti", "2a", 0.75, 0.25, 0], ["Sb", "2c", 0.25, 0.25, 0.7439]], "relaxed_in": "r²SCAN", "starting_structure": "a calculated one from the Alexandria database"}, "values": {"filled_shells": {"Hf 5d": {"electrons_per_atom": 3.3, "centre_eV": -2.41, "lower_mark_eV": -6.8, "upper_mark_eV": -0.6}, "Ti 3d": {"electrons_per_atom": 3.1, "centre_eV": -1.36, "lower_mark_eV": -4.2, "upper_mark_eV": -0.3}, "Sb 5s": {"electrons_per_atom": 1.4, "centre_eV": -10.79, "lower_mark_eV": -11.6, "upper_mark_eV": -8.8}, "Sb 5p": {"electrons_per_atom": 3.7, "centre_eV": -4.17, "lower_mark_eV": -5.9, "upper_mark_eV": -2.5}}, "states_at_the_fermi_level_per_eV_per_atom": 0.6, "mean_states_per_eV_per_atom_in_ranges_from_the_fermi_level": {"−1.5 to 0 eV": 0.8, "−0.3 to 0 eV": 0.6, "0 to 0.3 eV": 0.52, "0 to 1.5 eV": 0.62}, "shares_at_the_fermi_level_percent": {"Ti 3d": 54, "Hf 5d": 38, "Sb 5p": 2, "the rest": 5}, "states_at_the_fermi_level_per_eV_per_atom_of_its_element": {"Hf 5d": 0.68, "Ti 3d": 0.99, "Sb 5s": 0.006, "Sb 5p": 0.044}}, "ground_state": {"method": "r²SCAN", "program": "our DFT code", "energy_above_hull_meV_per_atom": 0, "magnetic_order": "none"}, "notes_on_the_results": {"notes": ["Within 1.5 eV of the Fermi level the density of states, per eV and atom and averaged over about 0.1 eV, is highest (1.75) at the lower end of that range. Within 1.5 eV of the Fermi level it is lowest (0.45) at +0.15 eV."]}, "run_times": {"this_property": ["Our DFT code, r²SCAN single point with density of states (6 atoms, 405 k-points, 2,601-point k-mesh for the density of states): 36 s on 4 vCPUs (AMD EPYC)."]}}